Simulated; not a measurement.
{"formula": "Y5Mg", "space_group": "Cm", "property": "plasma frequency and Fermi velocity", "method": {"name": "r²SCAN", "program": "The DFT code and BoltzTraP2 26.3.1", "known_error": "In our tests on 28 metals, its plasma frequencies missed the measured ones by 13% in the median and were mostly too high, most of all in the magnets Fe and FeSn, at 1.7 and 2.6 times the measured."}, "notes": ["BoltzTraP2 interpolated the bands from 405 irreducible k-points. The sums over the Fermi surface are at 300 K, without spin–orbit coupling. The plasma frequency is Drude's, unscreened. All electrons are taken to have one mean free path λ, which isn't calculated. Correlations that make electrons heavier are left out.", "These are the figures of the magnetic order that is given, and can change much with that order.", "The remaining notes are on the crystal's structure and ground state.", "r²SCAN can give a metal moments that are too large, or that the real one lacks, and can choose the wrong order."], "caution": "The crystal's structure or ground state is in some doubt; see the notes after the results.", "values": {"plasma_frequency_eV": 1.38, "rms_fermi_velocity_1e5_m_per_s": 1.5, "resistivity_times_mean_free_path_1e-16_ohm_m2": 43.8, "lowest_plasma_frequency_eV": 1.07, "highest_plasma_frequency_eV": 1.71, "resistivity_times_mean_free_path_along_best_axis_1e-16_ohm_m2": 32.5, "resistivity_times_mean_free_path_along_worst_axis_1e-16_ohm_m2": 65.2}, "structure": {"cell": {"a": 12.936, "b": 3.629, "c": 8.404, "beta": 105.38}, "sites": [["Y", "2a", 0, 0, 0], ["Y", "2a", 0.0343, 0, 0.6105], ["Y", "2a", 0.3138, 0, 0.6843], ["Y", "2a", 0.3672, 0, 0.2589], ["Y", "2a", 0.6523, 0, 0.3436], ["Mg", "2a", 0.7082, 0, 0.9421]], "relaxed_in": "r²SCAN", "starting_structure": "a calculated one from the Alexandria database"}, "ground_state": {"method": "r²SCAN", "program": "dft", "energy_above_hull_meV_per_atom": 46, "magnetic_order": "antiferromagnetic"}, "notes_on_the_results": {"notes": ["The plasma frequency is 1.71 eV along b, 1.27 at 12° from the normal to the bc plane and 1.07 at 12° from c, with a root mean square of 1.38. On their own k-mesh, these sums have 1.02 states per eV and atom at the Fermi level.", "The resistivity times λ is 32.5 × 10⁻¹⁶ Ω m² along b, 44.8 at 10° from the normal to the bc plane and 65.2 at 10° from c, with a harmonic mean of 43.8.", "The remaining notes are on the crystal's structure and ground state.", "Another structure of this formula, one from Alexandria in space group P4/mmm, lies 12 meV per atom below the crystal."]}, "run_times": {"this_property": ["r²SCAN single point with band energies, 5 runs (12 atoms, 240 k-points, spin-polarised): from 57 s (bands at 64 k-points) to 2.5 min (bands at 152 k-points) on 16 vCPUs, summing to 9.2 min.", "BoltzTraP2, band interpolation and Boltzmann transport, 3 runs (12 atoms): from 4 s (20 bands, 64 irreducible k-points) to 8 s (22 bands, 405 irreducible k-points) on 4 vCPUs (Intel Xeon), summing to 17 s.", "Together these used 2.5 vCPU-hours."]}}